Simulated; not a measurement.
{"formula": "CrNpCl6", "space_group": "C2/m", "property": "electric field gradients and quadrupole couplings", "method": {"name": "r²SCAN+U+rVV10 (U = 1 eV on Cr)", "program": "dft", "known_error": "In our tests on 74 crystals, none a known magnet or with a U, 83 quadrupole couplings lay typically 10% from the measured ones, but small ones can be far off, and in four salts with nearly degenerate d orbitals Fe's Mössbauer splittings were mostly 1.6 to 3 times too large."}, "notes": ["The gradients are for atoms at rest. Vzz is the tensor's principal value of largest size. A coupling is the size of eQVzz/h, for the isotope's tabulated quadrupole moment Q (Stone, IAEA, INDC(NDS)-0833, 2021). A site's number counts its element's sites in the structure's order.", "Spin–orbit coupling is left out, which can move the gradients at and beside Np. In our tests it moved some heavy elements' by next to nothing, and Bi's in Bi₂Se₃ by over half.", "The gradients are those of the magnetic state, whose order, uneven filling of the orbitals or slight distortion can give a site a gradient or an asymmetry that the structure's symmetry forbids. Where it makes a site's atoms differ, the largest is given. An NQR line leaves out the hyperfine field of that order, which would split it.", "The remaining notes are on the crystal's structure and ground state.", "A partly filled 5f shell has several states in r²SCAN, and a calculation can end in one that is up to 0.1 eV per atom above the lowest, with another gap and another ranking of the magnetic orders.", "The ground state's moments on neptunium are the spins alone, without the orbital moments that spin–orbit coupling brings. The real moments on neptunium, and their order, may be quite different, or they may vanish.", "r²SCAN puts the filled 5f levels of neptunium too high and the empty ones too low, so the real gap may be much wider than r²SCAN's, as it was by 1.5 to 2 eV in our tests of three dioxides.", "With spin–orbit coupling a gap in r²SCAN+U+rVV10 is usually too narrow, so it needn't be nearer the real one than the gap without.", "r²SCAN+U+rVV10 can choose the wrong magnetic order, or give one to a crystal that really has none."], "caution": "The crystal's structure or ground state is in some doubt; see the notes after the results.", "values": {"sites": {"Cr": {"Vzz_1e21_V_per_m2": 0.155, "asymmetry": 0.07, "isotope": "53Cr", "quadrupole_coupling_size_MHz": 0.561, "highest_NQR_line_MHz": 0.281}, "Np": {"Vzz_1e21_V_per_m2": null}, "Cl1": {"Vzz_1e21_V_per_m2": 13.7, "asymmetry": 0.06, "Vzz_axis": "along its bonds to Cr and Np", "isotope": "35Cl", "quadrupole_coupling_size_MHz": 27.1, "highest_NQR_line_MHz": 13.6}, "Cl2": {"Vzz_1e21_V_per_m2": 10.3, "asymmetry": 0.75, "Vzz_axis": "towards a neighbouring Cr", "isotope": "35Cl", "quadrupole_coupling_size_MHz": 20.3, "highest_NQR_line_MHz": 11.1}}}, "structure": {"cell": {"a": 6.411, "b": 10.584, "c": 6.275, "beta": 105.71}, "sites": [["Cr", "2a", 0, 0, 0], ["Np", "2d", 0, 0.5, 0.5], ["Cl", "4i", 0.2513, 0, 0.7802], ["Cl", "8j", 0.2058, 0.1584, 0.231]], "relaxed_in": "r²SCAN+U+rVV10 (U = 1 eV on Cr)", "starting_structure": "a calculated one from the Alexandria database"}, "ground_state": {"method": "r²SCAN+U+rVV10", "program": "dft", "energy_above_hull_meV_per_atom": 107, "magnetic_order": "ferromagnetic", "kind_of_order_is_decided_in_this_method": false}, "notes_on_the_results": {"notes": ["In 10²¹ V/m², Vzz comes out as −30.1 (asymmetry 0.70) at Np. That isn't given as a value, since the f shell may be partly filled, and this calculation can't be relied on for which of its orbitals are filled.", "By Löwdin's projections, Cl1's p orbital along the axis of Vzz holds 1.66 electrons, and the two across it 1.88 each on average; Cl2's p orbital along the axis of Vzz holds 1.70 electrons, and the two across it 1.84 each on average. These counts move charge from anions to cations, so they compare only between sites with like neighbours, and to about 0.03 electron. In our tests such counts followed large changes of a gradient, but not always those of about 10%.", "The remaining notes are on the crystal's structure and ground state.", "The magnetic order is undecided, since the lowest states are too close to rank with confidence.", "The electrons with a U may settle in several states, and this is the lowest that a search found in this cell."]}, "run_times": {"this_property": ["r²SCAN+U+rVV10 single point with electric field gradients (8 atoms, 192 k-points, spin-polarised): 23 s on 16 vCPUs (Intel Xeon).", "r²SCAN+U+rVV10 single point (8 atoms, 192 k-points, spin-polarised): 19 s on 16 vCPUs (AMD EPYC).", "Together these used 11 vCPU-minutes."]}}